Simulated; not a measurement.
{"formula": "TlSrPS4", "space_group": "Pnma", "property": "band gap under pressure", "method": {"name": "r²SCAN+rVV10, from cells of slightly less and more volume with the shape and atoms relaxed, at 0 K", "program": "dft", "known_error": "In our tests of r²SCAN on nine mostly stiff crystals without moments, the gap's dE/d ln V was on average 1.0 eV from the measured one and its dE/dP 7 meV per GPa, though a soft crystal's error per GPa can be many times that."}, "notes": ["The slopes leave out spin–orbit coupling, which can change them.", "The remaining notes are on the crystal's structure and ground state.", "The gap in r²SCAN+rVV10 is typically 20 to 30% too narrow, by our tests.", "With spin–orbit coupling a gap in r²SCAN+rVV10 is usually too narrow, so it needn't be nearer the real one than the gap without."], "values": {"gap_slope_with_pressure_meV_per_GPa": -126, "gap_slope_with_log_volume_eV": 3.52, "least_direct_gap_slope_with_log_volume_eV": 3.54, "hydrostatic_bulk_modulus_GPa": 27.9}, "structure": {"cell": {"a": 12.415, "b": 6.585, "c": 8.667}, "sites": [["Tl", "4c", 0.1057, 0.25, 0.1256], ["Sr", "4c", 0.1373, 0.25, 0.6094], ["P", "4c", 0.3486, 0.25, 0.8754], ["S", "4c", 0.432, 0.25, 0.0786], ["S", "4c", 0.4452, 0.25, 0.6853], ["S", "8d", 0.2489, 0.0019, 0.8655]], "relaxed_in": "r²SCAN+rVV10", "starting_structure": "a measured one from the Crystallography Open Database"}, "ground_state": {"method": "r²SCAN+rVV10", "program": "dft", "energy_above_hull_meV_per_atom": 0, "band_gap_eV": 2.2, "band_gap_with_spin_orbit_eV": 2.09, "magnetic_order": "none"}, "notes_on_the_results": {"notes": ["With 2% less and more volume (steps of 0.02 in ln V), and the shape and atoms relaxed, the pressure changes by +0.58 and −0.53 GPa, which is a bulk modulus of 27.9 GPa. Each 1% of volume changes a by 0.55%, b by 0.25% and c by 0.20%.", "The r²SCAN+rVV10 gap changes by −72 meV when squeezed and by +69 meV when stretched, so dE/d ln V is 3.52 eV and dE/dP is −126.4 meV per GPa.", "The gap stays direct, so the least direct gap has nearly the same slope."]}, "run_times": {"this_property": ["r²SCAN+rVV10 relaxation in a fixed cell, 8 runs (28 atoms, 72 k-points): from 16 s (1 step) to 44 s (5 steps) on 16 vCPUs (AMD EPYC), summing to 3.7 min.", "r²SCAN+rVV10 single point with band energies, 3 runs (28 atoms, 18 k-points, bands at 33 k-points): 14 to 16 s each on 16 vCPUs, summing to 46 s.", "Together these used 71 vCPU-minutes."]}}